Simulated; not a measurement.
{"formula": "Y3Ga5O12", "space_group": "Ia-3d", "property": "the electronic and static permittivities, Born charges and optical vibrations at Γ", "method": {"name": "the dielectric response, starting from the crystal as relaxed in HSE06", "program": "our DFT code", "run_in": "HSE06", "as_run": ["Our DFT code calculated the response to a field and the vibrations at Γ by perturbation theory in HSE06, for the relaxed crystal. The force constants come from a coarser k-mesh than usual, and are corrected by the change that r²SCAN shows between the two."], "by_quantity": ["birefringence: HSE06, of the electrons alone, at long wavelengths; in size", "refractive index: HSE06, of the electrons alone, at long wavelengths"], "in_general": "Perturbation theory gives the electronic permittivity and, except in most magnets, the Born charges. Where it can't take the ground state's functional, another stands in. Harmonic vibrations give the ions' part. Against measurements, r²SCAN's electronic permittivity was typically 5% off (HSE06's 2%), at worst 31% high or 66% low, and the top frequency 3%. Across 120 crystals, r²SCAN's static permittivity was typically 4% off below 20, and 21% above. Our DFT code gives the electrons' response and force constants. A repeat uses VASP. Our own scripts take slopes where runs give only forces or Berry phases, impose symmetry and sum rules, find the modes, and apply Gonze and Lee's formulas."}, "notes": ["Our DFT code calculated the response to a field and the vibrations at Γ by perturbation theory in HSE06, for the relaxed crystal. The force constants come from a coarser k-mesh than usual, and are corrected by the change that r²SCAN shows between the two."], "values": {"electronic_permittivity": 3.65, "static_permittivity": 12.6, "refractive_index": 1.912, "birefringence": 0, "lowest_optical_vibration_at_Γ_in_cm⁻¹": 104, "highest_vibration_at_Γ_without_the_longitudinal_shift_in_cm⁻¹": 758, "highest_vibration_at_Γ_with_the_longitudinal_shift_in_cm⁻¹": 758}, "structure": {"cell": {"a": 12.276}, "sites": [["Y", "24c", 0.125, 0, 0.25], ["Ga", "16a", 0, 0, 0], ["Ga", "24d", 0.375, 0, 0.25], ["O", "96h", 0.0273, 0.0551, 0.6502]], "relaxed_in": "HSE06", "starting_structure": "a measured one from the Crystallography Open Database"}, "notes_on_the_results": {"notes": ["Electronic permittivity ε∞, with the ions held: 3.65. Well below the gap and above the vibrations, the mean gives a refractive index of 1.912.", "Born charges in e, as means over directions: Y +3.75, Ga1 +3.35, Ga2 +2.78 (principal values +2.61, +2.61 and +3.13), O −2.19 (principal values −2.52, −2.07 and −1.99).", "Static permittivity, with the ions free and the cell held: 12.6. Of the 8.98 that the ions add to the mean, 3.23 comes from the vibration at 324 cm⁻¹ (kinetic energy 53% O, 27% Ga and 20% Y), 1.02 from that at 372 cm⁻¹ (67% O and 33% Ga) and 0.79 from that at 144 cm⁻¹ (73% Y and 22% Ga). The lowest vibration that adds 0.1 or more is at 111 cm⁻¹ (74% Ga and 19% O), and adds 0.32. The polar vibrations' mean frequency, weighted by what each adds and taken over inverse squares, is 252 cm⁻¹. That leaves out those under 111 cm⁻¹, which together add only 0.08.", "Optical vibrations at Γ, without the longitudinal shift, run from 104 to 758 cm⁻¹, and number 237. The lowest one's kinetic energy is 65% Y, 23% Ga and 11% O, and the highest one's 89% O. With the field that a long polar wave brings, the polar vibrations reach 724 cm⁻¹ at most, so the highest frequency is still the 758 of one that isn't polar."]}, "run_times": {"this_calculation": ["Our DFT code, HSE06 DFPT Γ-point phonons with their ground state (80 atoms, 2×2×2 k-mesh): 3.5 h on 32 vCPUs (AMD EPYC).", "Our DFT code, r²SCAN DFPT Γ-point phonons with their ground state, 2 runs (80 atoms): 17 min (2×2×2 k-mesh) and 59 min (3×3×3 k-mesh) on 16 vCPUs.", "Our DFT code, HSE06 single point (80 atoms, 2×2×2 k-mesh): 5.2 min on 16 vCPUs (AMD EPYC).", "Our DFT code, HSE06 DFPT permittivity and Born charges with their ground state (80 atoms, 2×2×2 k-mesh): 10 min on 32 vCPUs (AMD EPYC).", "Together these used 140 vCPU-hours."]}}